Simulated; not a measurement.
{"series": "Ions by the loss of O from SeOBrₙ, in the gas", "what_changes": "the number of Br ligands, n", "about": "These values are gathered from the members' own records, and the series may have further members that aren't given here. A pair of members is compared in the methods that have both. The methods disagree on it if two put it in opposite orders, each by more than any stated margin, and it's otherwise too close to tell if one is within that margin. Signs are counted likewise. A percentage is null where the mean size is within the margin. Agreement between methods doesn't show that they're right.", "quantities": [{"quantity": "the threshold at 0 K of dissociative attachment, with the electron on what is lost, in eV", "methods_and_checks": ["A threshold is the least energy that an electron has to bring for the parts at rest, with no barrier or resonance calculated, and a negative one means that the step gives out energy. Single points in PySCF, in a triple-zeta basis with diffuse functions (quadruple zeta for CCSD(T)), on ωB97X-D3(BJ) structures, with a shared spin–orbit shift and, unless the value is vertical, zero-point energy. A member may never have been made. Each ion has the lowest form that any start reached. Other isomers weren't searched for, and may lie lower. Thresholds of attachment aren't checked against measurements."], "members": [{"member": "e⁻ + SeO → Se + O⁻", "ωB97M-V": 2.81, "PBE0-D3(BJ)": 3.02, "r²SCAN-D4": 3.17, "B2GP-PLYP-D3(BJ)": 2.97, "CCSD(T)": 2.9}, {"member": "e⁻ + SeOBr → SeBr + O⁻", "ωB97M-V": 2.27, "PBE0-D3(BJ)": 2.48, "r²SCAN-D4": 2.63, "B2GP-PLYP-D3(BJ)": 2.41, "CCSD(T)": 2.43}, {"member": "e⁻ + SeOBr2 → SeBr2 + O⁻", "ωB97M-V": 1.91, "PBE0-D3(BJ)": 2.16, "r²SCAN-D4": 2.37, "B2GP-PLYP-D3(BJ)": 2.16, "CCSD(T)": 2.15}], "agreement": {"margin": 0.05, "all methods": {"on_each_member's_sign": {"agree": 3, "disagree": 0}, "on_each_pair's_order": {"agree": 3, "disagree": 0}}, "PBE0-D3(BJ) against ωB97M-V": {"on_each_member's_sign": {"agree": 3, "disagree": 0}, "on_each_pair's_order": {"agree": 3, "disagree": 0}, "mean_difference": 0.223, "mean_absolute_difference_as_percent_of_the_mean_size": 9.6, "mean_absolute_difference_in_changes_between_members_as_percent_of_their_mean_size": 4.4}, "r²SCAN-D4 against ωB97M-V": {"on_each_member's_sign": {"agree": 3, "disagree": 0}, "on_each_pair's_order": {"agree": 3, "disagree": 0}, "mean_difference": 0.393, "mean_absolute_difference_as_percent_of_the_mean_size": 16.9, "mean_absolute_difference_in_changes_between_members_as_percent_of_their_mean_size": 11.1}, "B2GP-PLYP-D3(BJ) against ωB97M-V": {"on_each_member's_sign": {"agree": 3, "disagree": 0}, "on_each_pair's_order": {"agree": 3, "disagree": 0}, "mean_difference": 0.183, "mean_absolute_difference_as_percent_of_the_mean_size": 7.9, "mean_absolute_difference_in_changes_between_members_as_percent_of_their_mean_size": 12.2}, "CCSD(T) against ωB97M-V": {"on_each_member's_sign": {"agree": 3, "disagree": 0}, "on_each_pair's_order": {"agree": 3, "disagree": 0}, "mean_difference": 0.163, "mean_absolute_difference_as_percent_of_the_mean_size": 7.0, "mean_absolute_difference_in_changes_between_members_as_percent_of_their_mean_size": 16.7}}}, {"quantity": "the threshold at 0 K of dissociative ionisation, in eV", "methods_and_checks": ["A threshold is the least energy that an electron has to bring for the parts at rest, with no barrier or resonance calculated, and a negative one means that the step gives out energy. Single points in PySCF, in a triple-zeta basis with diffuse functions (quadruple zeta for CCSD(T)), on ωB97X-D3(BJ) structures, with a shared spin–orbit shift and, unless the value is vertical, zero-point energy. A member may never have been made. Each ion has the lowest form that any start reached. Other isomers weren't searched for, and may lie lower. The check that follows covers only the members that are marked as within it. On 16 measured thresholds of dissociative ionisation (of halomethanes, three hydrides and three carbonyls), ωB97M-V is off by a mean of 0.25 eV (2.1%), which passes the limit of 3% that was set beforehand, as do its trends."], "members": [{"member": "e⁻ + SeO → Se⁺ + O + 2 e⁻", "ωB97M-V": 13.99, "PBE0-D3(BJ)": 14.11, "r²SCAN-D4": 14.44, "B2GP-PLYP-D3(BJ)": 13.97, "CCSD(T)": 13.88}, {"member": "e⁻ + SeOBr → SeBr⁺ + O + 2 e⁻", "ωB97M-V": 12.87, "PBE0-D3(BJ)": 12.91, "r²SCAN-D4": 13.14, "B2GP-PLYP-D3(BJ)": 12.83, "CCSD(T)": 12.94}, {"member": "e⁻ + SeOBr2 → SeBr2⁺ + O + 2 e⁻", "ωB97M-V": 12.34, "PBE0-D3(BJ)": 12.34, "r²SCAN-D4": 12.59, "B2GP-PLYP-D3(BJ)": 12.42, "CCSD(T)": 12.53}], "agreement": {"margin": 0.05, "all methods": {"on_each_member's_sign": {"agree": 3, "disagree": 0}, "on_each_pair's_order": {"agree": 3, "disagree": 0}}, "PBE0-D3(BJ) against ωB97M-V": {"on_each_member's_sign": {"agree": 3, "disagree": 0}, "on_each_pair's_order": {"agree": 3, "disagree": 0}, "mean_difference": 0.0533, "mean_absolute_difference_as_percent_of_the_mean_size": 0.4, "mean_absolute_difference_in_changes_between_members_as_percent_of_their_mean_size": 7.3}, "r²SCAN-D4 against ωB97M-V": {"on_each_member's_sign": {"agree": 3, "disagree": 0}, "on_each_pair's_order": {"agree": 3, "disagree": 0}, "mean_difference": 0.323, "mean_absolute_difference_as_percent_of_the_mean_size": 2.5, "mean_absolute_difference_in_changes_between_members_as_percent_of_their_mean_size": 12.1}, "B2GP-PLYP-D3(BJ) against ωB97M-V": {"on_each_member's_sign": {"agree": 3, "disagree": 0}, "on_each_pair's_order": {"agree": 3, "disagree": 0}, "mean_difference": 0.00667, "mean_absolute_difference_as_percent_of_the_mean_size": 0.4, "mean_absolute_difference_in_changes_between_members_as_percent_of_their_mean_size": 7.3}, "CCSD(T) against ωB97M-V": {"on_each_member's_sign": {"agree": 3, "disagree": 0}, "on_each_pair's_order": {"agree": 3, "disagree": 0}, "mean_difference": 0.05, "mean_absolute_difference_as_percent_of_the_mean_size": 0.9, "mean_absolute_difference_in_changes_between_members_as_percent_of_their_mean_size": 18.2}}}, {"quantity": "the threshold at 0 K of dissociative attachment, with the electron on what remains, in eV", "methods_and_checks": ["A threshold is the least energy that an electron has to bring for the parts at rest, with no barrier or resonance calculated, and a negative one means that the step gives out energy. Single points in PySCF, in a triple-zeta basis with diffuse functions (quadruple zeta for CCSD(T)), on ωB97X-D3(BJ) structures, with a shared spin–orbit shift and, unless the value is vertical, zero-point energy. A member may never have been made. Each ion has the lowest form that any start reached. Other isomers weren't searched for, and may lie lower. Thresholds of attachment aren't checked against measurements."], "members": [{"member": "e⁻ + SeO → Se⁻ + O", "ωB97M-V": 2.29, "PBE0-D3(BJ)": 2.39, "r²SCAN-D4": 2.6, "B2GP-PLYP-D3(BJ)": 2.41, "CCSD(T)": 2.33}, {"member": "e⁻ + SeOBr → SeBr⁻ + O", "ωB97M-V": 1.33, "PBE0-D3(BJ)": 1.5, "r²SCAN-D4": 1.78, "B2GP-PLYP-D3(BJ)": 1.39, "CCSD(T)": 1.36}, {"member": "e⁻ + SeOBr2 → SeBr2⁻ + O", "ωB97M-V": 0.92, "PBE0-D3(BJ)": 0.98, "r²SCAN-D4": 1.19, "B2GP-PLYP-D3(BJ)": 1.03, "CCSD(T)": 1.09}], "agreement": {"margin": 0.05, "all methods": {"on_each_member's_sign": {"agree": 3, "disagree": 0}, "on_each_pair's_order": {"agree": 3, "disagree": 0}}, "PBE0-D3(BJ) against ωB97M-V": {"on_each_member's_sign": {"agree": 3, "disagree": 0}, "on_each_pair's_order": {"agree": 3, "disagree": 0}, "mean_difference": 0.11, "mean_absolute_difference_as_percent_of_the_mean_size": 7.3, "mean_absolute_difference_in_changes_between_members_as_percent_of_their_mean_size": 8.0}, "r²SCAN-D4 against ωB97M-V": {"on_each_member's_sign": {"agree": 3, "disagree": 0}, "on_each_pair's_order": {"agree": 3, "disagree": 0}, "mean_difference": 0.343, "mean_absolute_difference_as_percent_of_the_mean_size": 22.7, "mean_absolute_difference_in_changes_between_members_as_percent_of_their_mean_size": 13.1}, "B2GP-PLYP-D3(BJ) against ωB97M-V": {"on_each_member's_sign": {"agree": 3, "disagree": 0}, "on_each_pair's_order": {"agree": 3, "disagree": 0}, "mean_difference": 0.0967, "mean_absolute_difference_as_percent_of_the_mean_size": 6.4, "mean_absolute_difference_in_changes_between_members_as_percent_of_their_mean_size": 4.4}, "CCSD(T) against ωB97M-V": {"on_each_member's_sign": {"agree": 3, "disagree": 0}, "on_each_pair's_order": {"agree": 3, "disagree": 0}, "mean_difference": 0.08, "mean_absolute_difference_as_percent_of_the_mean_size": 5.3, "mean_absolute_difference_in_changes_between_members_as_percent_of_their_mean_size": 10.2}}}]}